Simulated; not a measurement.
{"film": "amorphous In₂O₃", "guest": "Hf", "charge": "+4", "method": "Plane-wave PAW DFT in our DFT code, at Γ, in fixed periodic cells with one added atom of the guest. Many starts were proposed by a learned potential, and r²SCAN found every structure here, with a cutoff of 330 eV, coarse grids and a held total spin. Energies are single points at those structures, with a free spin and the program's search for lower electronic states, in r²SCAN, r²SCAN+rVV10 and PBEsol at 570 eV, and in HSE06 and DD-PBE0 at 510 eV. (The cutoffs are smooth, and the program's warnings quote their upper ends, 10% higher.) Another method may prefer another site, spin or path than r²SCAN's. DD-PBE0 is PBE0 with 1/ε∞ of exact exchange, here 0.23. A full shell with a wide gap was tested for a magnetic state only in r²SCAN. There is no spin–orbit coupling, and no thermal or zero-point term. A cell's highest filled and lowest empty Kohn–Sham levels are given where they lie at the guest, shifted for its images, which can put them outside the gap.", "cells": "The film is modelled by 6 periodic cells, with no surface, which were chosen from 8 for a low energy and a wide gap. First the learned potential PET-MAD-S 1.6 quenched them from the melt at a median rate of about 60 K/ps, with springs to keep hot anions from pairing. r²SCAN, in an earlier build of our DFT code, then aged each by keeping whichever of over 100 local disturbances lowered it, and r²SCAN+rVV10 relaxed it to zero stress. This record uses 2 of them.", "check_against_measurements": "This film and charge haven't been checked. In the method's main check, which it missed, singly charged ions' barriers in SiO₂ and As₂Se₃ were about a quarter too low. Six looser comparisons were from 56% too low to 31% too high, and four disputed or doubtful measurements were missed by factors of 2 to 9.", "known_errors": "Cells' barriers scatter by a median 21% of their mean. A missed chain leaves a barrier too high, and a missed site too low. Searched twice as hard from another seed, 11 barriers under 2.8 eV moved by a mean of 7% (37% at worst). Higher ones are usually too high: 11 moved by a mean of 12% (39% at worst), mostly downwards. The RPA, at r²SCAN's structures, differed from 113 full shells' barriers by a mean of 4%, and VASP's r²SCAN from 14 barriers by 1%. In cells four times as large, 9 barriers at charge +1 moved by a mean of 1.4%, and 3 other saddles weren't found again. Real films have rarer and deeper traps, and other defects, than a few small cells do.", "film_alone": {"atoms_in_a_cell": {"In": 42, "O": 63}, "density_g_per_cm3": 7.13, "r²SCAN_permittivity_at_Γ_as_a_median_of_three_cells": {"static": 15.25, "optical": 4.4}, "gap_at_Γ_eV": {"r²SCAN": 1.14, "r²SCAN+rVV10": 1.1, "PBEsol": 0.56, "HSE06": 2.1, "DD-PBE0": 2.64}}, "definitions": "A cell's barrier is the highest top on the lowest chain of hops found that takes the guest from its lowest site to a site at least 10 Å away, and counts from the lowest site. The search, in r²SCAN, pulled the guest from the low sites in many directions, ran elastic bands between some of them, converged the saddles that mattered, and relaxed to both sides of each. The other methods were run only at the first site and r²SCAN's one or two highest tops, so they can miss their own highest. It's that atom's own barrier, with no field and no other defect. The charge is the whole cell's, and the barrier has no correction for its images. The film's strain energy is that of its atoms as they stand, with the guest taken away, over the untouched film. Its lasting change compares the last site with the first, each emptied and relaxed. Two of the film's atoms count as bonded up to 0.33 Å over their covalent radii's sum, unless both are Si, Ge, B or P and they share two or more N, O or C neighbours. A bond is listed as broken or made only if their distance also changes by over 0.5 Å, and a metal's contacts with metals, Si or Ge aren't listed.", "this_charge's_mean_energy_over_the_stablest_at_mid-gap_eV": {"r²SCAN": 0.0, "HSE06": 0.0}, "methods_spread_percent_of_r²SCAN's": 7, "methods_agree_on_the_cells'_order": true, "rates": {"about": "log₁₀ of the rate a second of such a move, from each method's mean barrier, with an assumed prefactor of 10¹³ a second, no field, and the film and the charge unchanged. An error of 0.2 eV is 1.5 powers of ten at 400 °C.", "100 °C": {"r²SCAN": -31.8, "r²SCAN+rVV10": -32.0, "PBEsol": -28.7, "HSE06": -30.8, "DD-PBE0": -30.9, "r²SCAN's_slowest_and_fastest_cells": [-35.6, -28.1]}, "400 °C": {"r²SCAN": -11.9, "r²SCAN+rVV10": -11.9, "PBEsol": -10.1, "HSE06": -11.3, "DD-PBE0": -11.3, "r²SCAN's_slowest_and_fastest_cells": [-14.0, -9.8]}}, "by_cell": {"cell 1": {"search": "8 paths that a learned potential proposed, 352 pulls and 13 bands met 212 sites and 46 converged saddles, in 15,529 force calls, of which the last 4,952 gained little or nothing.", "r²SCAN": {"lowest_site": {"film's_bonds_changed": {"broken": {"In–O": 15}, "made": {"In–O": 9}}, "guest's_Bader_charge_e": 2.73, "cell's_moment_μB": 0, "film's_strain_energy_eV": 9.5}, "highest_top": {"distance_from_the_lowest_site_Å": 2.5, "film's_bonds_changed_since_then": {"broken": {"In–O": 18}, "made": {"In–O": 17}}, "neighbours_Å": "O 1.94, O 1.96, O 1.96, O 1.99, O 2.65, O 2.76", "guest's_Bader_charge_e": 2.54, "cell's_moment_μB": 0, "film's_strain_energy_eV": 8.84}, "hops": [{"top_is": "the highest point of a pull or a band, as no saddle converged", "neighbours_at_the_top_Å": "O 2.06, O 2.11, O 2.11, O 2.28, O 2.31, O 2.32, O 2.52", "guest_moves_Å": 0.0, "film's_largest_move_Å": 0.8}, {"top_is": "the highest point of a pull or a band, as no saddle converged", "guest_moves_Å": 0.1, "film's_largest_move_Å": 0.9}, {"neighbours_at_the_top_Å": "O 1.94, O 1.96, O 1.96, O 1.99, O 2.65, O 2.76", "neighbours_there_Å": "O 2.00, O 2.04, O 2.05, O 2.07, O 2.09, O 2.30", "guest_moves_Å": 5.5, "film's_largest_move_Å": 3.1, "lesser_sites_passed": 16}, {"guest_moves_Å": 2.6, "film's_largest_move_Å": 1.5, "lesser_sites_passed": 3}, {"neighbours_there_Å": "O 1.98, O 2.06, O 2.06, O 2.15, O 2.16, O 2.18", "guest_moves_Å": 2.8, "film's_largest_move_Å": 2.2, "lesser_sites_passed": 3}, {"top_is": "a site with next to no barrier beside it", "neighbours_at_the_top_Å": "O 2.00, O 2.01, O 2.01, O 2.14, O 2.23, O 2.27, O 2.97", "neighbours_there_Å": "O 2.00, O 2.13, O 2.13, O 2.15, O 2.15, O 2.22, O 2.33", "guest_moves_Å": 2.4, "film's_largest_move_Å": 2.1, "lesser_sites_passed": 1}], "film's_bonds_changed_at_the_end": {"broken": {"In–O": 10}, "made": {"In–O": 15}}, "lasting_change_in_the_film_eV": -4.52}}}, "run_times": ["further relaxations at one charge, in r²SCAN at the searches' cutoff, in our DFT code, 2 runs (106 atoms): 83 to 127 s each on one H100.", "a stretch of the search for hops, in r²SCAN at the searches' cutoff, in our DFT code, 7 runs (106 atoms): 340 to 1,376 s each on one H100.", "searches for saddles and their ends with a learned potential, and not DFT, 6 runs (106 atoms): 592 to 875 s each on one shared H100.", "saddles from proposed paths, in r²SCAN at the searches' cutoff, in our DFT code, 2 runs (106 atoms): 121 to 200 s each on one H100.", "single points in r²SCAN, with the search for lower states, in our DFT code, 9 runs (105 to 106 atoms): 64 to 1,164 s each on 8 vCPUs (AMD EPYC 9755).", "single points in r²SCAN, then r²SCAN+rVV10, then PBEsol, with the search for lower states, in our DFT code, 6 runs (106 atoms): 182 to 270 s each on 8 vCPUs (AMD EPYC 9755).", "single points in HSE06, then DD-PBE0, with the search for lower states, in our DFT code, 6 runs (106 atoms): 28 to 42 s each on one H100.", "relaxations of the film with the guest taken out, in r²SCAN at the searches' cutoff, in our DFT code, 3 runs (105 atoms): 512 to 796 s each on 4 vCPUs (AMD EPYC 9755)."]}